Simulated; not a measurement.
{"formula": "SrTi4(PO4)6", "space_group": "R-3", "property": "effective masses", "method": {"name": "r²SCAN without spin–orbit coupling or phonons, as the bare bands' conductivity masses, averaged over each edge's carriers at 300 K", "program": "The DFT code and BoltzTraP2 26.3.1", "known_error": "Our tests don't cover masses that fail their checks, or that are from a gap under 0.1 eV."}, "notes": ["Carrier masses, by BoltzTraP2 on the DFT code's bands in r²SCAN without spin–orbit coupling, whose gap is 3.37 eV. They are averaged over the carriers in all of a band edge's valleys at 300 K, with one relaxation time. Below, k is in the reciprocal axes of the conventional cell. The figures in these notes are only a guide, and aren't given as values.", "The remaining notes are on the crystal's structure and ground state.", "In a wide-gap oxide of Ti, V, Nb, Ta, Mo or W, the gap in r²SCAN is typically 0 to 15% below the measured edge of absorption, by our tests."], "caution": "Some of these results are doubtful; see the notes after them.", "values": {"electron_mass_mₑ": null, "hole_mass_mₑ": null}, "structure": {"cell": {"a": 8.326, "c": 22.677}, "sites": [["Sr", "3a", 0, 0, 0], ["Ti", "6c", 0, 0, 0.1492], ["Ti", "6c", 0, 0, 0.3547], ["P", "18f", 0.0029, 0.2856, 0.7482], ["O", "18f", 0.0138, 0.1886, 0.0908], ["O", "18f", 0.0144, 0.8188, 0.1942], ["O", "18f", 0.0711, 0.2177, 0.4003], ["O", "18f", 0.0764, 0.2186, 0.6976]], "relaxed_in": "r²SCAN", "starting_structure": "a calculated one from the Materials Project"}, "ground_state": {"method": "r²SCAN", "program": "dft", "energy_above_hull_meV_per_atom": 0, "magnetic_order": "none"}, "notes_on_the_results": {"notes": ["Electrons, whose edge lies at a point near k = (0, 0.13, 1.07): 39.2 mₑ in the ab plane and 16.7 along c, with a harmonic mean of 27.1. Their density-of-states mass, with all bands and valleys, is 24.7 mₑ. At the edge's own wavevector, the next band lies 0.07 eV higher. Among the states within 0.1 eV of the edge, that vertical distance falls to zero.", "Holes, whose edge lies at the zone-boundary point k = (0, 0.5, 1): 20.0 mₑ in the ab plane and 11.5 along c, with a harmonic mean of 16.1. Their density-of-states mass, with all bands and valleys, is 20.7 mₑ. At the edge's own wavevector, the next band lies 0.10 eV lower. Among the states within 0.1 eV of the edge, that vertical distance falls to zero.", "These masses aren't settled, since they fail our usual checks: the electrons' interpolated slopes are too far from the calculated ones."]}, "run_times": {"this_property": ["r²SCAN single point with band energies, 5 runs (35 atoms, 25 k-points): from 5 s (bands at 11 k-points) to 1.7 min (bands at 320 k-points) on 16 vCPUs, summing to 3.3 min.", "r²SCAN single point with band energies (35 atoms, 25 k-points, bands at 2 k-points): 11 s on 4 vCPUs (AMD EPYC).", "BoltzTraP2, band interpolation and Boltzmann transport (35 atoms, 21 bands, 164 irreducible k-points): 8 s on 4 vCPUs (AMD EPYC).", "Together these used 54 vCPU-minutes."]}}